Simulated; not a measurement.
{"formula": "POCl2F", "space_group": "P2_1/c", "property": "relaxed structure and formation energy", "method": {"name": "r²SCAN+rVV10", "program": "dft", "known_error": "On crystals of molecules or chains in our tests, it missed measured formation enthalpies by 0.07 eV per atom and volumes by 3% on average. Its competing phases and elements may have used any of our builds. Put on one zero, their energies agreed within 0.13 meV per atom in nine of ten, but about one magnetic run in fifty ended in another state."}, "notes": ["A learned potential took the relaxation's first steps, and DFT finished it. No distortion of lower symmetry was looked for, except any that an order of spins or orbitals brings, so the crystal may be unstable against one.", "The hull is built from a list of measured and predicted phases of these elements, in the same method. Most of those were relaxed by a learned potential and then loosely by DFT, which in a few left the potential's cell as it was.", "The cohesive energy is relative to free atoms, and not to free molecules.", "A label such as Cl1 counts that element's sites, in the structure's order.", "Our list of phases has no other structure of this formula, so none was compared.", "In a crystal of molecules, the gap in r²SCAN+rVV10 was typically 35 to 45% narrower than by G₀W₀ in our tests."], "values": {"formation_energy_eV_per_atom": -1.73, "energy_above_hull_meV_per_atom": 11, "cohesive_energy_eV_per_atom": 3.71, "band_gap_eV": 5.79, "gap_is_direct": false, "least_direct_gap_eV": 5.88, "density_g_per_cm3": 2.2, "volume_Å3_per_atom": 20.64, "magnetic_order": "none", "dimensions_of_bonding": 0, "is_polar": false, "nearest_neighbours_Å": {"P–O": 1.46, "P–F": 1.54, "P–Cl": 1.98}, "neighbours": {"P": "1 O at 1.46 Å, 1 F at 1.54 Å (O–P–F 114°) and 2 Cl at 1.98 and 1.99 Å", "O": "1 P at 1.46 Å", "Cl1": "1 P at 1.98 Å", "Cl2": "1 P at 1.99 Å", "F": "1 P at 1.54 Å"}, "lowest_mixture_of_other_formulas": [{"formula": "POCl3", "space_group": "Pnma", "share_of_atoms": 0.667, "formation_energy_eV_per_atom": -1.275}, {"formula": "POF3", "space_group": "P-3m1", "share_of_atoms": 0.333, "formation_energy_eV_per_atom": -2.673, "structure_is_from": "Alexandria"}], "energy_above_that_mixture_meV_per_atom": 11}, "structure": {"cell": {"a": 9.22, "b": 5.54, "c": 8.951, "beta": 115.46}, "sites": [["P", "4e", 0.2214, 0.1399, 0.0564], ["O", "4e", 0.2075, 0.0389, 0.1998], ["Cl", "4e", 0.1997, 0.5975, 0.3833], ["Cl", "4e", 0.4245, 0.1823, 0.608], ["F", "4e", 0.0931, 0.1688, 0.463]], "relaxed_in": "r²SCAN+rVV10", "before_relaxation": {"source": "a calculated one from the Materials Project", "space_group": "P2_1/c", "cell": {"a": 10.031, "b": 5.761, "c": 9.779, "beta": 116.06}, "sites": [["P", "4e", 0.2257, 0.1314, 0.0494], ["O", "4e", 0.2138, 0.0286, 0.1808], ["Cl", "4e", 0.1971, 0.5867, 0.3812], ["Cl", "4e", 0.4164, 0.2029, 0.5982], ["F", "4e", 0.1084, 0.1741, 0.4665]]}}, "notes_on_the_results": {"notes": ["The strongest bonds, judged by their lengths, form separate POCl₂F groups, and the shortest contact between those is F–F at 2.80 Å.", "The formation energy is relative to black P (measured enthalpies usually start from red P or else from white P, which lies higher), O₂ molecules, Cl₂ molecules and F₂ molecules.", "No moments survive from a start with parallel spins.", "The band gap is indirect, from a point near k = (0, 0.4, 0) to Γ. The least direct gap lies at Γ. Here k is in the reciprocal axes of the conventional cell."]}, "run_times": {"relaxation_and_ground_state": ["r²SCAN+rVV10 single point (20 atoms, 24 k-points, spin-polarised): 9 s on 16 vCPUs (AMD EPYC).", "r²SCAN+rVV10 relaxation, 2 runs (20 atoms): 12 s (96 k-points, 2 steps) and 17 s (24 k-points, 12 steps) on 16 vCPUs (AMD EPYC).", "r²SCAN+rVV10 single point with band energies, 2 runs (20 atoms, 24 k-points): 8 s (bands at 14 k-points) and 13 s (bands at 73 k-points) on 16 vCPUs (AMD EPYC).", "Together these used 16 vCPU-minutes."]}}